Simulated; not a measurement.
{"material": "amorphous SiO₂/largely crystalline HfO₂ with an oxide layer of 75% Gd and 25% Zr", "family": "dipole layers between amorphous silica and largely crystalline hafnia", "design": {"dopant": "Zr", "codopant": "Gd", "share": 75}, "added_cations_1e14_per_cm2": {"Gd": 5.44, "Zr": 1.81}, "method": "Learned potentials made this structure. NEP89 quenched the two films, and PET-MAD relaxed them, and then, with every mass set to 25 u, melted the middle of the stack at 5000 K, held it at 3200 K for 4.5 ps, cooled it to 1400 K in 9 ps and then to 100 K, and relaxed it. r²SCAN in VASP at 420 eV (PAW, Γ point, dipole correction) then relaxed it for up to 12 steps, towards 0.12 eV/Å. Atoms tagged 0 stayed where the potentials put them, and those tagged 2 moved as one body. A threshold shift is the vacuum step of a blank, which is the same stack with a layer of HfO₂, less this stack's. The learned potential is poor for open 4f shells, so it melted Y in place of Gd, and only the DFT relaxation tells the two apart. There Gd is trivalent, with its 4f electrons held in the core, so their levels are left out of the gap. Our DFT code has no PAW file of Eu, Gd or Yb with 4f in the core, so VASP calculated these cells. The undoped ones are our DFT code's.", "check_against_measurements": "This method missed its check: for six elements, differences between mean shifts were 0.32 V off, where 0.25 was allowed and predicting no change gives 0.44. That supports a large change's direction, and not its size. The other quantities are unchecked. Measured with Gd alone, in other stacks: about −0.35 V from a cap of unknown dose, though +0.11 V without the gate's silicon overlayer (Caraveo-Frescas et al., Applied Physics Letters, 2012). No measured shift was compared for Zr.", "limits": "There is no silicon channel, gate metal or fixed charge, and the layer was put at the interface by hand. The potentials have no explicit long-range electrostatics. PET-MAD's energies favour large dipoles more than r²SCAN's do, so it probably exaggerates differences between layers. The slab's free faces can set its gap. The melt's height is fixed by an assumed volume for each oxide, which the added thickness mostly repeats.", "note": "This is one small glass. Its step scatters from glass to glass by 0.6 to 1.2 V, depending on the layer, so only the mean of many is a prediction. A state's shares are of its weight inside VASP's PAW spheres, and another division would give other shares.", "zero_of_the_shifts": "The blank only adds HfO₂ to HfO₂, which should shift nothing, yet its vacuum step lies 0.26 ± 0.05 V from that of the stack with no layer, for an unknown cause. So the zero of these shifts is unsure by about that much, and those from the blank were mostly more negative than the measured ones. This layer's mean shift is negative from the blank and positive from the stack with no layer, so the calculation doesn't show which way it moves a threshold.", "threshold_shift_of_all_cells_V": {"mean": -0.244, "standard_error": 0.07, "cells": 128, "mean_from_the_stack_with_no_layer": 0.021}, "r2SCAN": {"vacuum_step_hafnia_less_silica_eV": -1.711, "slab_gap_eV": 3.898, "highest_filled_state_shares": {"O": 0.91, "Si": 0.0, "Hf": 0.01, "Zr": 0.0, "Gd": 0.08}, "lowest_empty_state_shares": {"O": 0.12, "Si": 0.0, "Hf": 0.35, "Zr": 0.53, "Gd": 0.0}, "threshold_shift_V": -0.194, "largest_force_left_eV_per_angstrom": 0.435, "dopants": {"Gd": {"effective_coordination_number": 5.7, "oxygen_bond_angstrom": 2.294, "share_of_its_oxygens_on_Si": 0.39, "share_of_its_oxygens_on_Hf": 0.75}, "Zr": {"effective_coordination_number": 5.35, "oxygen_bond_angstrom": 2.099, "share_of_its_oxygens_on_Si": 0.31, "share_of_its_oxygens_on_Hf": 0.77}}, "Si_O_Si_bridges": 37, "oxygens_on_one_Si": 22, "O_O_bonds": 0}, "structure_from_the_learned_potentials": {"cell_angstrom": [10.5, 10.5, 29.0], "elements": "O O O O O Si O Si O O O O Si O Si O Si O Si O O O O Si O Si Si Si O Si O O O Si O Si Si O Si Si O O Si O O Si O Si O O O O O O O Si Si O O O O Si O O O O O O Si O O Si O Hf O O O O Hf Hf O O Hf O O Hf O O Hf O Hf O O O O O Hf O Hf O O O O O O O Hf O O O Hf Hf Hf O O Hf O Hf Hf O O O Hf Hf Hf O O O O O O Hf Hf Hf O O Hf O O O O O O Hf Zr O Zr O O O Gd O Gd O O Gd O O O Gd O Gd O O Gd", "tags": "000101110101011001100000000101101110000000101101110011000101111110111101122221211211221121212222121122221221211221121212221111222112111211111212111111111111111111111", "positions_angstrom": [[1.98, 3.914, 7.808], [7.871, 2.614, 7.926], [5.545, 5.747, 6.43], [4.971, 7.741, 10.037], [4.013, 0.08, 5.85], [2.937, 0.797, 14.102], [1.394, 5.401, 12.382], [10.079, 7.134, 15.426], [9.98, 6.447, 5.048], [7.053, 3.601, 12.869], [4.756, 4.007, 8.198], [6.922, 0.758, 11.744], [0.583, 4.335, 8.538], [7.014, 9.462, 9.824], [3.72, 8.208, 10.963], [0.914, 9.46, 8.787], [7.845, 2.907, 6.311], [0.216, 3.088, 14.902], [2.14, 10.384, 9.365], [8.814, 4.104, 5.79], [8.344, 1.584, 5.475], [6.611, 7.559, 8.107], [1.002, 4.284, 5.394], [5.262, 9.753, 6.466], [1.362, 9.98, 6.274], [8.335, 0.04, 5.998], [10.143, 5.045, 5.888], [6.757, 3.513, 16.611], [5.351, 8.254, 5.842], [3.793, 6.106, 15.106], [8.048, 4.318, 15.972], [2.798, 0.661, 8.101], [9.494, 6.637, 13.998], [7.912, 10.475, 10.767], [3.61, 0.937, 12.605], [9.176, 7.733, 5.686], [5.084, 4.227, 6.628], [10.095, 8.07, 6.983], [2.203, 3.553, 6.22], [0.196, 9.522, 7.339], [6.27, 3.27, 6.06], [4.989, 9.603, 8.053], [2.919, 1.761, 11.347], [9.394, 0.018, 7.253], [8.755, 0.98, 9.791], [4.511, 3.872, 9.812], [2.123, 1.965, 5.915], [2.037, 5.634, 10.897], [9.044, 10.141, 19.598], [2.047, 2.852, 12.148], [6.756, 10.362, 6.337], [8.835, 9.25, 5.069], [3.369, 4.854, 10.412], [7.832, 5.681, 11.748], [10.26, 2.956, 8.71], [2.582, 0.539, 6.502], [6.294, 7.138, 6.56], [3.199, 9.527, 10.2], [7.734, 7.048, 5.879], [2.448, 7.194, 10.872], [8.37, 3.469, 10.434], [7.277, 4.204, 11.36], [5.895, 4.262, 10.53], [8.989, 9.536, 11.502], [1.778, 1.013, 10.471], [10.331, 5.324, 7.491], [4.045, 2.392, 10.36], [0.845, 5.205, 9.872], [8.801, 2.473, 9.238], [3.116, 4.712, 14.589], [3.7, 4.014, 5.812], [5.879, 8.647, 9.05], [5.825, 2.716, 15.545], [1.798, 7.392, 22.424], [5.296, 0.709, 23.952], [0.048, 1.023, 22.126], [5.295, 3.516, 23.89], [5.639, 7.979, 16.235], [8.799, 2.142, 22.419], [10.38, 0.962, 15.305], [10.027, 5.071, 18.405], [1.796, 0.71, 23.947], [3.614, 3.426, 19.837], [3.592, 2.293, 18.029], [5.3, 8.77, 23.898], [5.299, 7.393, 22.428], [5.543, 4.37, 17.304], [8.603, 2.243, 20.128], [3.549, 10.058, 23.523], [1.782, 7.59, 20.29], [0.05, 10.06, 23.522], [3.516, 5.25, 19.237], [3.548, 1.024, 22.132], [8.798, 5.957, 23.949], [5.293, 5.956, 23.952], [7.052, 8.801, 21.947], [8.613, 1.016, 18.265], [0.048, 6.276, 22.13], [7.184, 3.562, 19.827], [5.07, 7.688, 20.081], [1.796, 5.956, 23.945], [3.548, 6.276, 22.129], [1.794, 3.517, 23.884], [7.047, 6.277, 22.136], [1.364, 0.408, 14.058], [3.541, 3.546, 21.934], [0.045, 4.806, 23.514], [4.719, 10.344, 19.732], [0.048, 8.797, 21.944], [0.569, 8.418, 15.41], [1.578, 3.906, 13.643], [3.544, 4.806, 23.516], [5.297, 2.142, 22.423], [6.912, 0.031, 17.889], [3.019, 8.183, 17.82], [7.049, 10.059, 23.528], [5.427, 2.705, 20.231], [1.797, 2.141, 22.416], [3.425, 8.961, 19.797], [1.801, 8.768, 23.893], [8.797, 3.518, 23.888], [0.043, 3.547, 21.931], [10.286, 4.044, 16.717], [2.366, 9.008, 16.061], [0.107, 8.886, 19.874], [7.428, 2.724, 17.881], [7.046, 3.55, 21.937], [7.048, 1.027, 22.138], [8.8, 8.769, 23.901], [3.202, 7.554, 14.81], [5.268, 6.083, 14.469], [7.046, 4.807, 23.521], [8.77, 6.703, 18.523], [3.754, 3.5, 16.385], [10.272, 2.054, 17.458], [8.803, 0.71, 23.949], [7.336, 9.132, 16.497], [1.912, 2.426, 20.15], [7.246, 5.402, 19.095], [8.9, 1.198, 14.182], [1.76, 3.783, 17.205], [3.557, 8.8, 21.942], [1.64, 10.239, 19.44], [8.799, 7.396, 22.429], [1.685, 1.501, 18.317], [3.042, 2.245, 14.893], [5.32, 8.43, 14.168], [8.963, 7.531, 20.311], [8.725, 7.393, 16.361], [3.598, 5.735, 16.686], [6.658, 9.413, 19.84], [7.146, 7.941, 18.273], [6.886, 1.46, 13.705], [6.54, 9.988, 14.828], [7.043, 7.696, 13.434], [1.73, 6.174, 18.248], [9.125, 10.383, 16.591], [1.644, 0.271, 16.727], [4.27, 8.466, 12.44], [7.346, 5.533, 14.03], [0.462, 5.862, 16.009], [5.314, 6.548, 18.112], [3.71, 10.098, 14.909], [0.081, 7.73, 18.261], [8.763, 7.606, 12.145]]}, "structure_after_r2SCAN": {"cell_angstrom": [10.5, 10.5, 29.0], "elements": "O O O O O Si O Si O O O O Si O Si O Si O Si O O O O Si O Si Si Si O Si O O O Si O Si Si O Si Si O O Si O O Si O Si O O O O O O O Si Si O O O O Si O O O O O O Si O O Si O Hf O O O O Hf Hf O O Hf O O Hf O O Hf O Hf O O O O O Hf O Hf O O O O O O O Hf O O O Hf Hf Hf O O Hf O Hf Hf O O O Hf Hf Hf O O O O O O Hf Hf Hf O O Hf O O O O O O Hf Zr O Zr O O O Gd O Gd O O Gd O O O Gd O Gd O O Gd", "tags": "000101110101011001100000000101101110000000101101110011000101111110111101122221211211221121212222121122221221211221121212221111222112111211111212111111111111111111111", "positions_angstrom": [[1.98, 3.914, 7.808], [7.871, 2.614, 7.926], [5.545, 5.747, 6.43], [4.944, 7.756, 10.027], [4.013, 0.08, 5.85], [2.842, 0.915, 14.04], [1.402, 5.465, 12.374], [10.024, 7.255, 15.323], [9.98, 6.447, 5.048], [7.037, 3.7, 12.829], [4.756, 4.007, 8.198], [6.783, 0.917, 11.598], [0.583, 4.335, 8.538], [7.038, 9.406, 9.876], [3.679, 8.234, 10.925], [0.914, 9.46, 8.787], [7.845, 2.907, 6.311], [0.123, 3.216, 14.824], [2.122, 10.405, 9.359], [8.814, 4.104, 5.79], [8.344, 1.584, 5.475], [6.611, 7.559, 8.107], [1.002, 4.284, 5.394], [5.262, 9.753, 6.466], [1.362, 9.98, 6.274], [8.335, 0.04, 5.998], [10.143, 5.045, 5.888], [6.66, 3.656, 16.555], [5.351, 8.254, 5.842], [3.708, 6.221, 15.024], [7.956, 4.469, 15.94], [2.798, 0.661, 8.101], [9.463, 6.766, 13.883], [7.842, 10.562, 10.762], [3.552, 1.03, 12.563], [9.176, 7.733, 5.686], [5.084, 4.227, 6.628], [10.095, 8.07, 6.983], [2.203, 3.553, 6.22], [0.196, 9.522, 7.339], [6.27, 3.27, 6.06], [4.989, 9.603, 8.053], [2.848, 1.822, 11.295], [9.394, 0.018, 7.253], [8.724, 0.995, 9.761], [4.483, 3.9, 9.794], [2.123, 1.965, 5.915], [2.023, 5.67, 10.88], [8.977, 10.304, 19.48], [1.97, 2.929, 12.062], [6.756, 10.362, 6.337], [8.835, 9.25, 5.069], [3.369, 4.911, 10.403], [7.775, 5.763, 11.647], [10.26, 2.956, 8.71], [2.582, 0.539, 6.502], [6.294, 7.138, 6.56], [3.194, 9.578, 10.195], [7.734, 7.048, 5.879], [2.398, 7.238, 10.805], [8.371, 3.509, 10.418], [7.26, 4.264, 11.306], [5.872, 4.263, 10.504], [8.897, 9.746, 11.656], [1.716, 1.037, 10.44], [10.331, 5.324, 7.491], [3.98, 2.43, 10.309], [0.832, 5.202, 9.872], [8.796, 2.494, 9.235], [3.064, 4.816, 14.509], [3.7, 4.014, 5.812], [5.88, 8.647, 9.056], [5.71, 2.882, 15.481], [1.698, 7.576, 22.3], [5.196, 0.893, 23.828], [-0.052, 1.206, 22.002], [5.194, 3.7, 23.766], [5.589, 8.094, 16.161], [8.699, 2.326, 22.295], [10.266, 1.105, 15.221], [9.937, 5.211, 18.293], [1.696, 0.893, 23.823], [3.529, 3.538, 19.729], [3.494, 2.426, 17.927], [5.199, 8.953, 23.774], [5.199, 7.577, 22.305], [5.448, 4.476, 17.29], [8.493, 2.39, 20.031], [3.449, 10.241, 23.4], [1.683, 7.762, 20.188], [-0.051, 10.243, 23.398], [3.436, 5.362, 19.172], [3.447, 1.207, 22.008], [8.698, 6.14, 23.825], [5.193, 6.139, 23.828], [6.952, 8.985, 21.823], [8.53, 1.151, 18.142], [-0.053, 6.459, 22.006], [7.083, 3.696, 19.714], [4.976, 7.868, 20.0], [1.696, 6.139, 23.821], [3.447, 6.46, 22.005], [1.694, 3.7, 23.761], [6.947, 6.461, 22.013], [1.257, 0.573, 13.985], [3.441, 3.729, 21.811], [-0.055, 4.989, 23.39], [4.59, 10.514, 19.566], [-0.053, 8.98, 21.82], [0.508, 8.54, 15.337], [1.547, 3.944, 13.594], [3.444, 4.99, 23.392], [5.196, 2.325, 22.299], [6.841, 0.188, 17.738], [2.956, 8.308, 17.73], [6.949, 10.243, 23.404], [5.333, 2.837, 20.14], [1.696, 2.325, 22.292], [3.313, 9.129, 19.684], [1.701, 8.951, 23.769], [8.696, 3.701, 23.764], [-0.058, 3.731, 21.807], [10.198, 4.176, 16.616], [2.289, 9.139, 15.985], [0.011, 9.045, 19.754], [7.338, 2.837, 17.795], [6.946, 3.734, 21.813], [6.948, 1.21, 22.014], [8.699, 8.952, 23.777], [3.104, 7.669, 14.775], [5.186, 6.222, 14.389], [6.946, 4.99, 23.397], [8.692, 6.845, 18.424], [3.685, 3.637, 16.303], [10.158, 2.188, 17.321], [8.702, 0.894, 23.825], [7.288, 9.256, 16.399], [1.817, 2.561, 20.047], [7.191, 5.541, 19.016], [8.74, 1.38, 14.181], [1.657, 3.89, 17.123], [3.456, 8.983, 21.818], [1.55, 10.372, 19.329], [8.699, 7.579, 22.306], [1.589, 1.663, 18.196], [2.939, 2.387, 14.798], [5.276, 8.511, 14.098], [8.88, 7.683, 20.204], [8.656, 7.494, 16.242], [3.522, 5.829, 16.601], [6.558, 9.606, 19.722], [7.101, 8.098, 18.174], [6.698, 1.539, 13.614], [6.489, 10.066, 14.738], [7.0, 7.806, 13.328], [1.641, 6.288, 18.162], [9.065, 10.481, 16.509], [1.548, 0.404, 16.632], [4.189, 8.503, 12.409], [7.296, 5.66, 13.956], [0.39, 5.976, 15.913], [5.232, 6.695, 18.039], [3.616, 10.225, 14.851], [-0.022, 7.88, 18.158], [8.75, 7.71, 12.003]]}, "run_times": ["melt and quench of 2 cells with the learned potential PET-MAD, 64 runs (165 atoms): 2,067 to 12,737 s each on 4 vCPUs (AMD EPYC, Intel Xeon).", "r²SCAN relaxation in VASP, 128 runs (165 atoms): 1,001 to 4,158 s each on 16 vCPUs (AMD EPYC, Intel Xeon).", "HSE06 single point in VASP, 4 runs (165 atoms): 1,374 to 1,859 s each on 16 vCPUs (AMD EPYC, Intel Xeon)."]}